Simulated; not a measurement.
{"formula": "RbO3", "space_group": "P2_1/c", "property": "surface energy and band edges", "of": {"face": "(1 0 -1)", "termination": "O, with Rb at 0.22 Å beneath it as cut"}, "method": {"name": "r²SCAN on a slab, with HSE06 for the band edges that are marked so", "program": "dft", "known_error": "Magnets with a gap are untested, and on ten faces of other crystals ionisation energies were on average 0.8 eV too low in r²SCAN and 0.4 eV off in HSE06, and up to 1.7 and 1.1 too low."}, "notes": ["The slab was started in the crystal's magnetic order, and no other was tried at the face.", "The band edges are the crystal's own, and leave out the face's states in the gap.", "The cut breaks 17.7 Rb–O (2.99 to 3.05 Å) bonds per nm², for the two new faces together.", "The slab's atoms weren't shaken in DFT, so any distortion that orders the orbitals at the face may have been missed. In our tests with a U on six faces whose ions have a choice of orbitals, shaking lowered two surface energies, by 12 and 23%.", "The slab is bare and stoichiometric. A learned potential (PET-OMat) chose its cut and starting positions, from which r²SCAN relaxed it, with its middle held. A reconstruction may have been missed.", "The remaining notes are on the crystal's structure and ground state.", "r²SCAN can choose the wrong magnetic order, or give one to a crystal that really has none."], "caution": "The crystal's structure or ground state is in some doubt; see the notes after the results.", "structure": {"cell": {"a": 6.426, "b": 5.964, "c": 8.756, "beta": 122.49}, "sites": [["Rb", "4e", 0.2267, 0.2443, 0.0851], ["O", "4e", 0.0955, 0.5627, 0.7901], ["O", "4e", 0.2828, 0.7057, 0.8885], ["O", "4e", 0.3201, 0.7493, 0.5525]], "relaxed_in": "r²SCAN", "starting_structure": "a calculated one from the Materials Project", "slab": {"atoms": 48, "thickness_A": 18.8, "surface_cell": {"a": 5.96, "b": 7.58, "gamma": 90.0}}}, "values": {"surface_energy_J_per_m2": 0.17, "ionisation_energy_eV": 4.94, "electron_affinity_eV": 3.29, "ionisation_energy_hse06_eV": 5.98, "electron_affinity_hse06_eV": 2.71, "gap_at_face_eV": 1.52, "filled_surface_states_above_valence_top_eV": 0.13, "tensile_surface_stress_averaged_over_directions_N_per_m": 0.1, "outer_atoms_move_out_from_slab_middle_A": {"O": -0.03}}, "ground_state": {"method": "r²SCAN", "program": "dft", "energy_above_hull_meV_per_atom": 42, "magnetic_order": "antiferromagnetic"}, "notes_on_the_results": {"notes": ["The remaining notes are on the crystal's structure and ground state.", "Where a spin is spread over several atoms, as here, the gap in r²SCAN was typically about half of HSE06's in our tests."]}, "run_times": {"this_property": ["The learned potential PET-OMat, first guess at the structure, which DFT may not use (16 atoms): 13 s on 4 vCPUs (AMD EPYC).", "The learned potential PET-OMat, screening and relaxations of candidate slabs, 3 runs (at most 96 atoms): from 90 s (1 face) to 5.9 min (13 faces) on 16 vCPUs, summing to 9.1 min.", "r²SCAN single point, 16 runs (spin-polarised): from 12 s (16 atoms, 60 k-points) to 11 min (48 atoms, 90 k-points, cell with vacuum) on 16 vCPUs (AMD EPYC), summing to 20 min.", "r²SCAN single point, 2 runs (spin-polarised): 24 s (16 atoms, 48 k-points) and 24 s (32 atoms, 4 k-points, cell with vacuum) on 4 vCPUs (AMD EPYC).", "r²SCAN relaxation in a fixed cell, 8 runs (9 k-points, spin-polarised, cell with vacuum): from 35 s (32 atoms, 7 steps) to 78 s (48 atoms, 8 steps) on 16 vCPUs, summing to 8.0 min.", "r²SCAN single point with band energies, 4 runs (48 atoms, spin-polarised, cell with vacuum): from 86 s (12 k-points, bands at 20 k-points) to 1.9 min (12 k-points, bands at 29 k-points) on 16 vCPUs (AMD EPYC), summing to 6.7 min.", "r²SCAN single point with band energies (16 atoms, 24 k-points, bands at 1 k-point, spin-polarised): 20 s on 4 vCPUs (Intel Xeon).", "HSE06 single point with band energies (16 atoms, 24 k-points, bands at 4 k-points, spin-polarised): 34 s on 16 vCPUs (AMD EPYC).", "HSE06 single point, 4 runs (32 atoms, spin-polarised, cell with vacuum): from 50 s (4 k-points) to 87 s (6 k-points) on 16 vCPUs (AMD EPYC), summing to 4.2 min.", "Together these used 13 vCPU-hours.", "These runs were for 5 cuts of its faces together."]}}